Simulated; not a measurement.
{"formula": "BaCuSeF", "space_group": "P4/nmm", "property": "relaxed structure and ground state", "method": {"name": "AM05", "program": "VASP 6.6.1", "in_general": "The crystal is relaxed with density functional theory in VASP, a plane-wave PAW code, using AM05, a GGA functional, with spin. DFT starts from a learned potential's guess (PET-MAD or PET-OMat) where that lies near the starting structure, and from the starting structure too where the guess goes far. A few collinear magnetic orders are tried wherever a moment survives, and the relaxation keeps the starting symmetry unless such an order lowers it. All this is at 0 K, for perfectly ordered crystals, without zero-point energy, spin–orbit coupling, a Hubbard U or long-range dispersion forces. VASP gives the energies, forces and stresses, and our own optimiser moves the atoms and the cell, with the stress corrected for the finite cutoff."}, "values": {"volume_Å3_per_atom": 19.87, "density_g_per_cm3": 6.24, "band_gap_eV": 1.36, "least_direct_gap_eV": 1.36, "magnetic_order": "none"}, "structure": {"origin_choice": 2, "cell": {"a": 4.182, "c": 9.089}, "sites": [["Ba", "2c", 0.25, 0.25, 0.327], ["Cu", "2a", 0.75, 0.25, 0], ["Se", "2c", 0.25, 0.25, 0.8486], ["F", "2b", 0.75, 0.25, 0.5]], "relaxed_in": "AM05", "starting_structure": "a calculated one from the Materials Project", "before_relaxation": {"space_group": "P4/nmm", "origin_choice": 2, "cell": {"a": 4.264, "c": 9.247}, "sites": [["Ba", "2c", 0.25, 0.25, 0.3276], ["Cu", "2a", 0.75, 0.25, 0], ["Se", "2c", 0.25, 0.25, 0.8488], ["F", "2b", 0.75, 0.25, 0.5]]}}, "notes_on_the_results": {"notes": ["Relaxed BaCuSeF: space group P4/nmm, 8 atoms in the primitive cell, 19.87 Å³ per atom, 6.24 g/cm³", "Neighbours: Ba has 4 F at 2.62 Å and 4 Se at 3.36 Å [BaF₄Se₄ square antiprism]. Cu has 4 Se at 2.50 Å and 4 Cu at 2.96 Å [CuSe₄ tetrahedron]. Se has 4 Cu at 2.50 Å and 4 Ba at 3.36 Å. F has 4 Ba at 2.62 Å. The shortest Ba–Cu distance is 3.63 Å.", "Elemental F couldn't be calculated in AM05, so there is no formation energy.", "Magnetism: no moments survive from a start with parallel spins.", "Band gap (AM05): 1.36 eV, direct, at Γ."]}, "run_times": {"this_calculation": ["VASP, AM05 single point, 2 runs (8 atoms): 35 s (128 k-points) and 41 s (32 k-points, spin-polarised, light settings) on 16 vCPUs.", "The learned potential PET-OMat, finite-difference Hessian to precondition DFT's relaxation (8 atoms): 9 s on 4 vCPUs (AMD EPYC).", "VASP, AM05 relaxation (8 atoms, 32 k-points, 3 steps): 73 s on 16 vCPUs (AMD EPYC).", "VASP, AM05 single point with band energies (8 atoms, 64 k-points, bands at 61 k-points): 44 s on 16 vCPUs (AMD EPYC).", "Together these used 52 vCPU-minutes."]}}